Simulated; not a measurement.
{"formula": "RbK2US4", "space_group": "P2/m", "property": "relaxed structure and formation energy", "method": {"name": "r²SCAN+rVV10", "program": "dft", "known_error": "On compounds of Pa to Cm in our tests, with or without rVV10, it missed over 50 measured formation enthalpies by 0.07 to 0.08 eV per atom and 147 volumes by 2.2% on average. Its competing phases and elements may have used any of our builds. Put on one zero, their energies agreed within 0.13 meV per atom in nine of ten, but about one magnetic run in fifty ended in another state."}, "notes": ["A learned potential took the relaxation's first steps, and DFT finished it. No distortion of lower symmetry was looked for, except any that an order of spins or orbitals brings, so the crystal may be unstable against one.", "The values with spin–orbit coupling rest on a further run, with no atom moved and the spins started along c. All the others leave it out. With Pa to Cm we haven't tested the coupling's effect on the formation energy against measurement, and it can differ much between functionals and between programs.", "The hull is built from a list of measured and predicted phases of these elements, in the same method. Most of those were relaxed by a learned potential and then loosely by DFT, which in a few left the potential's cell as it was.", "In our tests the cohesive energies of Th to Cm missed by up to 1 eV per atom.", "A label such as K1 counts that element's sites, in the structure's order.", "The formation energy is relative to bcc Rb, bcc K, α-U and orthorhombic S₈.", "Our list of phases has no other structure of this formula, so none was compared.", "A partly filled 5f shell has several states in r²SCAN, and a calculation can end in one that is up to 0.1 eV per atom above the lowest, with another gap and another ranking of the magnetic orders.", "The moments on uranium are the spins alone, without the orbital moment, which opposes the spin and is usually as large or larger. The real moments on uranium, and their order, may be quite different, or they may vanish.", "Uranium has no stable isotope, so this crystal is radioactive.", "Its gap is called direct or indirect in the zone of the magnetic cell, which is twice as large as the crystal's primitive cell and folds its bands. r²SCAN puts the filled 5f levels of uranium too high and the empty ones too low, so the real gap may be much wider than r²SCAN's.", "With spin–orbit coupling a gap in r²SCAN+rVV10 is usually too narrow, so it needn't be nearer the real one than the gap without.", "r²SCAN+rVV10 can choose the wrong magnetic order, or give one to a crystal that really has none."], "values": {"formation_energy_eV_per_atom": -1.573, "energy_above_hull_meV_per_atom": 52, "cohesive_energy_eV_per_atom": 4.2, "band_gap_eV": 1.12, "gap_is_direct": true, "least_direct_gap_eV": 1.12, "density_g_per_cm3": 3.77, "volume_Å3_per_atom": 29.2, "magnetic_order": "antiferromagnetic", "kind_of_order_is_decided_in_this_method": true, "net_moment_μB_per_formula_unit": 0.0, "formation_energy_with_spin_orbit_eV_per_atom": -1.583, "band_gap_with_spin_orbit_eV": 0.81, "dimensions_of_bonding": 3, "is_polar": false, "nearest_neighbours_Å": {"U–S": 2.51, "K–S": 3.05, "Rb–S": 3.17}, "neighbours": {"Rb": "6 S (4 at 3.17 and 2 at 3.24 Å)", "K1": "6 S (4 at 3.36 and 2 at 3.80 Å) [KS₆ octahedron, uneven bonds, angles 77 to 103°]", "K2": "6 S (4 at 3.05 and 2 at 3.13 Å) [KS₆ octahedron, angles 74 to 106°]", "U": "6 S (2 at 2.51 and 4 at 2.75 Å) [US₆ octahedron, angles 81 to 99°]", "S1": "2 U at 2.75 Å (99° apart), 3 K (1 at 3.13 and 2 at 3.36 Å) and 1 Rb at 3.24 Å", "S2": "1 U at 2.51 Å, 3 K (2 at 3.05 and 1 at 3.80 Å) and 2 Rb at 3.17 Å"}, "lowest_mixture_of_other_formulas": [{"formula": "K3US4", "space_group": "P2/c", "share_of_atoms": 0.667, "formation_energy_eV_per_atom": -1.636, "structure_is_from": "Alexandria"}, {"formula": "Rb3US4", "space_group": "P2/c", "share_of_atoms": 0.333, "formation_energy_eV_per_atom": -1.603, "structure_is_from": "Alexandria"}], "energy_above_that_mixture_meV_per_atom": 52}, "structure": {"cell": {"a": 7.565, "b": 4.191, "c": 7.844, "beta": 110.06}, "sites": [["Rb", "1a", 0, 0, 0], ["K", "1e", 0.5, 0.5, 0], ["K", "1g", 0.5, 0, 0.5], ["U", "1f", 0, 0.5, 0.5], ["S", "2m", 0.2055, 0, 0.6994], ["S", "2n", 0.2056, 0.5, 0.3074]], "relaxed_in": "r²SCAN+rVV10", "before_relaxation": {"source": "a calculated one from the Alexandria database", "space_group": "P2/m", "cell": {"a": 7.738, "b": 4.209, "c": 7.982, "beta": 111}, "sites": [["Rb", "1a", 0, 0, 0], ["K", "1e", 0.5, 0.5, 0], ["K", "1g", 0.5, 0, 0.5], ["U", "1f", 0, 0.5, 0.5], ["S", "2m", 0.2039, 0, 0.699], ["S", "2n", 0.2005, 0.5, 0.3115]]}}, "notes_on_the_results": {"notes": ["Through its 6 S, U shares edges with 2 U. That count leaves out Rb and K."]}, "run_times": {"relaxation_and_ground_state": ["The learned potential PET-OMat, first guess at the structure, which DFT may not use (8 atoms): 12 s on 4 vCPUs (AMD EPYC).", "r²SCAN+rVV10 single point, 7 runs (8 atoms): from 12 s (54 k-points, light settings) to 27 s (72 k-points, spin-polarised, light settings) on 4 vCPUs (Intel Xeon), summing to 2.4 min.", "r²SCAN+rVV10 single point, 11 runs (spin-polarised): from 7 s (16 atoms, 24 k-points, light settings) to 30 s (8 atoms, 180 k-points) on 16 vCPUs (Intel Xeon), summing to 2.6 min.", "r²SCAN+rVV10 relaxation (8 atoms, 80 k-points, spin-polarised, 8 steps): 94 s on 16 vCPUs (Intel Xeon).", "r²SCAN+rVV10 single point with band energies, 3 runs (16 atoms, spin-polarised): from 13 s (16 k-points, bands at 12 k-points) to 36 s (90 k-points, bands at 55 k-points) on 16 vCPUs (Intel Xeon), summing to 85 s.", "r²SCAN+rVV10+SOC single point with band energies, 2 runs (16 atoms, 16 k-points): 40 s (bands at 12 k-points) and 41 s (with a search for the band edges over many further k-points) on 16 vCPUs (Intel Xeon).", "Together these used 2.0 vCPU-hours."]}}